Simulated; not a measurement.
{"formula": "BaU2Te5", "space_group": "I4/mcm", "property": "refractive index and optical absorption", "method": {"name": "r²SCAN+rVV10 by independent particles, moved to HSE06's gap, without excitons, local fields, phonons or spin–orbit coupling", "program": "dft", "known_error": "In our test on PbTe, whose gap spin–orbit coupling nearly closes, this method falsely made it a solar cell of 28% efficiency."}, "notes": ["Spin–orbit coupling, which is left out, splits a partly filled f shell, and may change the gap and this spectrum markedly.", "The onsets share the error of HSE06's gap. We have no test on such magnets, and in our tests on four magnetic dioxides of actinides HSE06 missed the measured gap by 0.3 eV on average.", "The remaining notes are on the crystal's structure and ground state.", "A partly filled 5f shell has several states in r²SCAN, and a calculation can end in one that is up to 0.1 eV per atom above the lowest, with another gap and another ranking of the magnetic orders.", "The ground state's moments on uranium are the spins alone, without the orbital moments that spin–orbit coupling brings. The real moments on uranium, and their order, may be quite different, or they may vanish.", "The ground state's two gaps alone don't show whether spin–orbit coupling has inverted the bands.", "r²SCAN+rVV10 can choose the wrong magnetic order, or give one to a crystal that really has none."], "caution": "Some of these results are doubtful; see the notes after them.", "structure": {"cell": {"a": 8.405, "c": 14.757}, "sites": [["Ba", "4a", 0, 0, 0.25], ["U", "8h", 0.1547, 0.6547, 0], ["Te", "4c", 0, 0, 0], ["Te", "16l", 0.1482, 0.6482, 0.3641]], "relaxed_in": "r²SCAN+rVV10", "starting_structure": "a calculated one from the Materials Project"}, "values": {"refractive_index_at_long_wavelengths": 3.74, "electronic_permittivity": 14.0, "refractive_index_at_589_nm": 3.41, "refractive_index_at_589_nm_by_polarisation": {"across c": 3.28, "along c": 3.7}, "birefringence_at_long_wavelengths": 0.686, "birefringence_at_589_nm": 0.418, "abbe_number": null, "onset_of_direct_absorption_at_1_per_μm_eV": 0.85, "onset_above_band_gap_eV": 0.3, "onset_of_direct_absorption_at_10_per_μm_eV": 1.12, "direct_absorption_at_589_nm_per_μm": 24, "efficiency_of_an_ideal_solar_cell_0.5_μm_thick_by_direct_absorption_percent": 14.5}, "ground_state": {"method": "r²SCAN+rVV10", "program": "dft", "energy_above_hull_meV_per_atom": 19, "magnetic_order": "antiferromagnetic", "kind_of_order_is_decided_in_this_method": false}, "notes_on_the_results": {"notes": ["Spin–orbit coupling takes much of r²SCAN+rVV10's gap, so this spectrum, which lacks it, may be far from the real one.", "Every transition is moved up by 0.37 eV, which makes the least direct gap 0.71 eV, as in HSE06. The band gap in HSE06 is 0.55 eV, and without phonons nothing is absorbed between the two.", "The transition across r²SCAN+rVV10's least direct gap, at Γ, is weak: its Kane energy 2|p|²/m is 0.16 eV, as a mean over polarisations (0.24 across c and 0.00 along c). The first transition at that point whose mean Kane energy is 1 eV or more lies 2.93 eV higher.", "Some polarisation reaches 1 per μm at 0.77 eV, and at 0.92 eV all of them do, a spread of 0.16 eV. By axis, it is first reached at 0.77 eV across c and 0.92 eV along c.", "Up to 8 eV, the mean ε₂, smoothed by 0.1 eV, has peaks of 13 at 1.4 eV, 9.0 at 2.4 eV and 11 at 5.5 eV.", "Light of 589 nm lies above the direct gap, so the index there is the real part of a complex one, which we haven't tested and which can change fast with the wavelength. The mean index doesn't rise from 656 nm to 486, where it is 3.11 and 2.99, so it has no Abbe number.", "Sunlight (AM1.5G) offers 64.8 mA/cm² above the band gap of 0.55 eV, of which a film 500 nm thick on a mirror, with no reflection at its front, absorbs 55.8 by direct transitions. With only the radiative loss of a perfect absorber with that gap, a film's efficiency would be 14.5%. That is as uncertain as the absorption near the edge.", "The shift exceeds the gap that it corrects, so the strength of the absorption near the edge is uncertain. Where that absorption is strong, the index is uncertain too, even at long wavelengths. In a magnet one shift for all transitions is crude, and those within an ion's own shell, which colour many such crystals, are missing. With uranium, spin–orbit coupling could lower the edge by anything from almost nothing to about 1.2 eV, and no value from this spectrum is corrected for that. If p, d or f levels of uranium and Te form a band edge, spin–orbit coupling mixes them, which can brighten a weak or forbidden transition, though not one that parity forbids, and can shrink the spread between polarisations. r²SCAN+rVV10 misplaces the f levels of uranium, so the transitions from or to them are unreliable.", "The remaining notes are on the crystal's structure and ground state.", "In r²SCAN+rVV10, a gap as narrow as this crystal's is often half the real one, or less."]}, "run_times": {"this_property": ["HSE06 single point with band energies (16 atoms, 16 k-points, bands at 3 k-points, spin-polarised): 22 min on 16 vCPUs (AMD EPYC).", "HSE06 single point with band energies, 2 runs (16 atoms, 16 k-points, spin-polarised): 6.1 min (bands at 3 k-points) and 8.2 min (bands at 7 k-points) on 32 vCPUs (AMD EPYC).", "PBEsol+U single point, 2 runs (16 atoms, 9 k-points, spin-polarised): 44 to 57 s each on 4 vCPUs (AMD EPYC).", "PBEsol+U search for the lowest filling of the orbitals (16 atoms, 9 k-points, spin-polarised, light settings): 17 min on 4 vCPUs (AMD EPYC).", "r²SCAN+rVV10 single point with independent-particle optics, 2 runs (16 atoms, 6×6×6 k-mesh, spin-polarised): 4.2 min (1 k-point for the optics, 80 empty bands) and 49 min (148 empty bands, k·p interpolation between the k-points) on 16 vCPUs (AMD EPYC).", "Together these used 29 vCPU-hours."]}}